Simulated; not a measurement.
{"formula": "Ca2Pd3ZnAl4", "space_group": "P-4m2", "property": "orbital make-up of the electronic states", "method": {"name": "r²SCAN, with Löwdin's projections of the states", "program": "our DFT code", "known_error": "In our tests on 61 crystals, our DFT code and VASP agreed within 0.05 eV on a centre and 1 point on a share nine times in ten, but another choice of orbitals often changes a share by 10 to 60% of itself, and typically moves a centre by 0.1 eV, or by 0.3 for an early metal's d and 0.7 for a metal's p."}, "notes": ["Our DFT code projects the states on free atoms' orbitals, made orthogonal by Löwdin's method, and our own script averages over energy, so counts and shares are approximate.", "A shell's centre is the mean energy of the middle 80% of its filled states, over all its element's atoms, and its marks are the means around their 10% and 90% points. Its count includes its share of the bonds, so a formally empty shell has one too.", "In our tests against measurement (in arXiv:1505.05245 and arXiv:2007.11150), r²SCAN put the d states of Zn and Cd 1.6 to 3.2 eV too high.", "Energies are from the Fermi level, and states are counted down to −12 eV, or −17 for Zn 3d and Al 3p. A shell may have gaps between its marks, so its centre is a mean and needn't be a level. Weight in a distant band can pull a mark far out, and the centre too.", "Densities of states are of both spins, and are converged to about 5%, except beside narrow peaks and in dips. Those at the Fermi level are averaged over about 0.1 eV, so beside a steep edge they take in its tail.", "The rest of the states lies in shells that aren't named, such as most elements' outer s, or in no orbital, as between the atoms. Most metals' empty p shells aren't projected on, so their neighbours' counts and shares take in part of that weight.", "The empty d shell of Ca is projected on for the shares, and not for the counts.", "The d shell of Ca is wide enough to take in part of the neighbours' states, so its weight at the Fermi level can be too high."], "structure": {"cell": {"a": 4.3, "c": 10.28}, "sites": [["Ca", "2g", 0, 0.5, 0.2454], ["Pd", "1a", 0, 0, 0], ["Pd", "2g", 0, 0.5, 0.6297], ["Zn", "1b", 0.5, 0.5, 0], ["Al", "1c", 0.5, 0.5, 0.5], ["Al", "1d", 0, 0, 0.5], ["Al", "2g", 0, 0.5, 0.8712]], "relaxed_in": "r²SCAN", "starting_structure": "a calculated one from the Alexandria database"}, "values": {"filled_shells": {"Pd 4d": {"electrons_per_atom": 9.4, "centre_eV": -3.75, "lower_mark_eV": -4.9, "upper_mark_eV": -2.5}, "Zn 3d": {"electrons_per_atom": 9.9, "centre_eV": -7.67, "lower_mark_eV": -7.8, "upper_mark_eV": -7.4}, "Al 3p": {"electrons_per_atom": 2.5, "centre_eV": -2.77, "lower_mark_eV": -6.2, "upper_mark_eV": -0.4}}, "states_at_the_fermi_level_per_eV_per_atom": 0.48, "mean_states_per_eV_per_atom_in_ranges_from_the_fermi_level": {"−1.5 to 0 eV": 0.42, "−0.3 to 0 eV": 0.45, "0 to 0.3 eV": 0.51, "0 to 1.5 eV": 0.41}, "shares_at_the_fermi_level_percent": {"Al 3p": 50, "Ca 3d": 19, "Pd 4d": 13, "the rest": 17}, "states_at_the_fermi_level_per_eV_per_atom_of_its_element": {"Ca 3d": 0.46, "Pd 4d": 0.21, "Zn 3d": 0.014, "Al 3p": 0.6}}, "ground_state": {"method": "r²SCAN", "program": "our DFT code", "energy_above_hull_meV_per_atom": 75, "magnetic_order": "none"}, "notes_on_the_results": {"notes": ["Within 1.5 eV of the Fermi level the density of states, per eV and atom and averaged over about 0.1 eV, is highest (0.52) at +0.20 eV. Within 1.5 eV of the Fermi level it is lowest (0.30) at +1.45 eV."]}, "run_times": {"this_property": ["Our DFT code, r²SCAN single point with density of states, 2 runs (10 atoms, 256 k-points, 1,575-point k-mesh for the density of states): 24 to 27 s each on 16 vCPUs (AMD EPYC).", "Of these, the runs added for the analysis of the shells (methods run: r²SCAN) used 7.2 vCPU-minutes.", "Of these, the runs added for the analysis of the Fermi level (methods run: r²SCAN) used 6.4 vCPU-minutes.", "A calculation may also rest on runs that weren't added for it."]}}